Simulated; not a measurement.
{"formula": "NH4BPO4F", "space_group": "P2_13", "property": "band gap", "method": {"name": "HSE06, without phonons or spin–orbit coupling, but for the values that name the coupling", "program": "dft"}, "values": {"band_gap_eV": 7.82, "gap_type": "indirect", "valence_top_at": "X", "conduction_bottom_at": "Γ", "least_direct_gap_eV": 7.86, "least_direct_gap_at": "Γ", "band_gap_with_spin_orbit_eV": 7.81}, "structure": {"cell": {"a": 7.619}, "sites": [["N", "4a", 0.1187, 0.1187, 0.1187], ["H", "4a", 0.1959, 0.1959, 0.1959], ["H", "12b", -0.0104, 0.151, 0.1424], ["B", "4a", 0.3828, 0.3828, 0.3828], ["P", "4a", 0.8524, 0.8524, 0.8524], ["O", "4a", 0.7391, 0.7391, 0.7391], ["O", "12b", 0.0475, 0.7949, 0.8643], ["F", "4a", 0.4888, 0.4888, 0.4888]], "relaxed_in": "r²SCAN", "starting_structure": "a measured one from the Crystallography Open Database"}, "ground_state": {"method": "r²SCAN", "program": "dft", "energy_above_hull_meV_per_atom": 0, "band_gap_eV": 6.62, "magnetic_order": "none"}, "notes_on_the_results": {"notes": ["The gap with spin–orbit coupling is HSE06's, less the 0.01 eV that the coupling takes from the gap in r²SCAN on this structure."], "on_the_method": {"known_error": "In our tests on 19 crystals other than halides to which it gave over 6 eV, HSE06 missed the measured gap, mostly an edge of absorption, by 0.65 eV on average, and was usually too narrow."}}, "run_times": {"this_property": ["HSE06 single point with band energies (48 atoms, 3×3×3 k-mesh, bands at 4 k-points): 62 s on 16 vCPUs (AMD EPYC).", "r²SCAN+SOC single point with band energies (48 atoms, 3×3×3 k-mesh, with a search for the band edges over many further k-points): 83 s on 16 vCPUs (AMD EPYC).", "Together these used 39 vCPU-minutes.", "Of these, the runs added for a study of the band edges with spin–orbit coupling (methods run: r²SCAN+SOC) used 22 vCPU-minutes.", "A calculation may also rest on runs that weren't added for it."]}}